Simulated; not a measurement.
{"formula": "CaLaIr2Al", "space_group": "Imm2", "property": "Bader charges", "method": {"name": "r²SCAN, with Bader's analysis of the density", "program": "our DFT code", "known_error": "In our tests on over 100 crystals, our DFT code's and VASP's mean charges of an element differed by 0.01 e in the median, and by about 0.3 e at most, in perchlorates, where our DFT code's match a calculation with all the electrons."}, "notes": ["A Bader charge is not an oxidation state: in a salt it's usually smaller, and in an alloy it also counts how the atoms share the space.", "Our own script averages the atoms' charges, and gives any maximum of the density on a bond between two like atoms of a non-metal or metalloid to those atoms.", "Electrons between the atoms, as in an electride, count as an atom's unless the density has a maximum there.", "The values leave out spin–orbit coupling."], "values": {"mean_charges_e": {"Ca": 1.36, "La": 1.38, "Ir": -2.17, "Al": 1.59}, "mean_basin_volumes_Å3": {"Ca": 13.4, "La": 22.0, "Ir": 30.6, "Al": 10.2}}, "structure": {"cell": {"a": 4.039, "b": 5.865, "c": 9.021}, "sites": [["Ca", "2a", 0, 0, 0], ["La", "2a", 0, 0, 0.3937], ["Ir", "4d", 0, 0.2572, 0.7018], ["Al", "2b", 0, 0.5, 0.2008]], "relaxed_in": "r²SCAN", "starting_structure": "a calculated one from the Open Quantum Materials Database"}, "ground_state": {"method": "r²SCAN", "program": "our DFT code", "energy_above_hull_meV_per_atom": 0, "magnetic_order": "none"}, "run_times": {"this_property": ["Our DFT code, r²SCAN single point with Bader charges (5 atoms, 864 k-points): 19 s on 4 vCPUs (AMD EPYC)."]}}